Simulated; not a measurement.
{"material": "amorphous B₀.₈Al₀.₂O₁.₅ on Si", "family": "amorphous insulators on silicon, germanium and other cubic channels", "design": {"channel": "Si", "host": "B", "guest": "Al", "share": 0.2, "nitrogen": 0}, "what": "one cell of amorphous B₀.₈Al₀.₂O₁.₅", "formula": "Al10B40O75", "method": "Quenched from the melt with the learned potential PET-MAD, which also gave the vibrations, and relaxed with its cell in r²SCAN (our DFT code). The gap with vibrations is from one snapshot, so its difference from the gap at rest is noisy. A gap is at Γ. It passes over one filled level for every 20 anions, and up to as many empty ones that are spread over fewer than ten atoms. The optical permittivity is from r²SCAN in VASP.", "check_against_measurements": {"summary": "This method failed its check, against internal photoemission from one group on 12 channels and photoemission from seven groups on silicon. Between channels, a change in the insulator's conduction edge over the channel's valence edge was 0.68 eV off (root mean square), where 0.5 was allowed and predicting no change gives 0.70. A change of insulator was 0.69 eV off for electrons, against 0.64, and 0.87 for holes, against 0.92. Without silica, both were about twice as far off as predicting no change. Against internal photoemission, the conduction edges of insulators other than silica lay 0.5 eV too low on silicon, on average, and 0.5 eV too high on germanium. Barriers for holes were 0.7 eV too high on average, and Al₂O₃'s and HfO₂'s on silicon 0.9 to 2.3 eV too high. Nine of the alloy channels weren't compared, SiGe among them. The channel's gap, which the barrier for electrons subtracts, is unchecked, as are the density, the permittivity and the bonds.", "properties": {}}, "caveats": ["By our own rule, a cell is partly crystallised if its cations' strongest Bragg peak is over half a perfect crystal's. Glassy ones have 0.15 to 0.4 of it, and some lie between.", "The hybrid's gaps of these glasses can miss those of real films by about 2 eV either way. Silica's is 9.9 eV against a measured 8.9 (Afanas'ev and Stesmans, 2000)."], "quench_ps": 13.8, "partly_crystallised": false, "density_g_cm3": 1.966, "optical_permittivity_zz": 2.203, "gap_ev": {"r2scan": 5.875, "hse06": 7.015, "dielectric_dependent_pbe0": 9.85, "dielectric_dependent_pbe0_with_vibrations": 9.291}, "cations": {"Al": {"anions_around": 4.4, "median_bond_angstrom": 1.786}, "B": {"anions_around": 3.0, "median_bond_angstrom": 1.365}}, "largest_force_left_ev_angstrom": 0.388, "structure_from_learned_potential": {"lattice_angstrom": [[11.808, 0.0, 0.0], [0.0, 11.808, 0.0], [0.0, 0.0, 11.808]], "sites_fractional": [["O", 0.5763, 0.4564, 0.9836], ["O", 0.6307, 0.6433, 0.0357], ["B", 0.6403, 0.4961, 0.2603], ["O", 0.4534, 0.7264, 0.6649], ["B", 0.9546, 0.4285, 0.1513], ["O", 0.3872, 0.4715, 0.7879], ["O", 0.7944, 0.6062, 0.5518], ["B", 0.1587, 0.6959, 0.4023], ["Al", 0.1469, 0.8439, 0.5728], ["O", 0.0007, 0.5258, 0.8577], ["O", 0.1163, 0.8188, 0.1215], ["O", 0.6317, 0.9526, 0.8405], ["B", 0.0281, 0.7491, 0.1108], ["Al", 0.887, 0.9113, 0.6452], ["O", 0.6506, 0.2067, 0.5467], ["B", 0.39, 0.0192, 0.0388], ["O", 0.4572, 0.6643, 0.2498], ["B", 0.9241, 0.8215, 0.9357], ["O", 0.6572, 0.0541, 0.3196], ["Al", 0.7925, 0.4655, 0.5763], ["O", 0.7855, 0.7327, 0.3932], ["O", 0.0685, 0.0104, 0.9775], ["O", 0.53, 0.2627, 0.9549], ["B", 0.0424, 0.5862, 0.2569], ["O", 0.3032, 0.0545, 0.7978], ["O", 0.6748, 0.4864, 0.1527], ["Al", 0.0763, 0.1059, 0.5952], ["O", 0.9497, 0.0155, 0.5488], ["O", 0.4827, 0.8889, 0.4102], ["O", 0.3744, 0.4901, 0.4196], ["O", 0.6237, 0.0392, 0.0194], ["B", 0.4867, 0.4596, 0.7332], ["B", 0.3716, 0.9719, 0.8272], ["O", 0.2711, 0.8083, 0.6382], ["O", 0.9896, 0.1867, 0.2131], ["O", 0.9188, 0.118, 0.8952], ["Al", 0.1495, 0.9593, 0.0888], ["B", 0.8881, 0.2402, 0.2171], ["O", 0.7145, 0.719, 0.2069], ["O", 0.8132, 0.4228, 0.7135], ["B", 0.8049, 0.7115, 0.5096], ["O", 0.5015, 0.5297, 0.6346], ["B", 0.5652, 0.0995, 0.1008], ["B", 0.9286, 0.0178, 0.4327], ["O", 0.2892, 0.9779, 0.0424], ["O", 0.3957, 0.8695, 0.7858], ["B", 0.3678, 0.8032, 0.6927], ["O", 0.7891, 0.994, 0.7194], ["B", 0.2782, 0.4291, 0.8028], ["O", 0.8309, 0.8006, 0.5746], ["B", 0.607, 0.3078, 0.5213], ["O", 0.7978, 0.1902, 0.2724], ["B", 0.0175, 0.7622, 0.7574], ["B", 0.2428, 0.0243, 0.4495], ["O", 0.5469, 0.7974, 0.1298], ["O", 0.2217, 0.1924, 0.612], ["O", 0.4516, 0.0809, 0.1144], ["O", 0.6271, 0.1718, 0.1658], ["O", 0.0324, 0.8472, 0.6757], ["O", 0.9106, 0.252, 0.7433], ["O", 0.5029, 0.6387, 0.4821], ["B", 0.8653, 0.3514, 0.7835], ["B", 0.4676, 0.3714, 0.237], ["O", 0.2657, 0.1356, 0.4264], ["O", 0.8297, 0.9823, 0.3885], ["O", 0.9583, 0.7487, 0.0159], ["B", 0.9616, 0.0201, 0.9441], ["B", 0.7165, 0.9937, 0.3998], ["O", 0.2881, 0.9428, 0.3858], ["O", 0.9994, 0.667, 0.1879], ["O", 0.1971, 0.5121, 0.812], ["B", 0.0968, 0.5684, 0.8141], ["B", 0.7318, 0.674, 0.3131], ["O", 0.9809, 0.4692, 0.0466], ["B", 0.9528, 0.4541, 0.9357], ["B", 0.9585, 0.1576, 0.7942], ["B", 0.4813, 0.6408, 0.598], ["O", 0.451, 0.2011, 0.7157], ["O", 0.6655, 0.4121, 0.5118], ["O", 0.4769, 0.3522, 0.1257], ["O", 0.8784, 0.3751, 0.8988], ["B", 0.5726, 0.9919, 0.9293], ["O", 0.1182, 0.6046, 0.341], ["O", 0.3889, 0.8545, 0.24], ["Al", 0.3897, 0.6347, 0.3771], ["B", 0.6984, 0.0253, 0.7759], ["O", 0.0915, 0.7649, 0.4635], ["B", 0.6974, 0.1392, 0.2522], ["B", 0.3858, 0.898, 0.3464], ["O", 0.092, 0.6748, 0.7627], ["O", 0.6444, 0.134, 0.7604], ["O", 0.4943, 0.3262, 0.5046], ["B", 0.5392, 0.9509, 0.4901], ["O", 0.9245, 0.7841, 0.823], ["O", 0.6563, 0.9482, 0.4865], ["O", 0.1254, 0.0413, 0.2072], ["O", 0.0138, 0.0577, 0.3685], ["O", 0.4883, 0.0132, 0.5716], ["O", 0.0412, 0.1022, 0.7363], ["O", 0.2731, 0.7087, 0.4094], ["O", 0.5502, 0.4311, 0.3027], ["B", 0.2533, 0.2216, 0.5023], ["Al", 0.557, 0.2545, 0.8116], ["Al", 0.302, 0.1924, 0.7407], ["O", 0.4511, 0.9958, 0.9289], ["B", 0.5304, 0.3558, 0.0218], ["O", 0.6868, 0.5669, 0.3371], ["O", 0.9004, 0.3943, 0.4963], ["O", 0.5714, 0.3879, 0.7522], ["O", 0.1686, 0.9938, 0.5364], ["O", 0.2665, 0.3312, 0.4701], ["O", 0.0054, 0.4757, 0.244], ["O", 0.8865, 0.9293, 0.9545], ["B", 0.0414, 0.0925, 0.2594], ["Al", 0.5537, 0.1309, 0.6286], ["O", 0.8771, 0.3433, 0.1683], ["O", 0.373, 0.3355, 0.2933], ["Al", 0.5227, 0.4737, 0.4808], ["B", 0.9642, 0.3112, 0.5106], ["B", 0.3376, 0.3809, 0.3942], ["B", 0.6339, 0.7189, 0.1248], ["B", 0.4638, 0.7715, 0.207], ["B", 0.6281, 0.5298, 0.0551], ["O", 0.2591, 0.3168, 0.8077], ["O", 0.0303, 0.2288, 0.5173]]}, "structure_after_r2scan": {"lattice_angstrom": [[11.429, -0.085, 0.025], [-0.085, 11.511, 0.117], [0.025, 0.117, 12.213]], "sites_fractional": [["O", 0.5869, 0.4492, 0.9907], ["O", 0.603, 0.6477, 0.0381], ["B", 0.654, 0.4759, 0.246], ["O", 0.4488, 0.7117, 0.6766], ["B", 0.9421, 0.444, 0.1515], ["O", 0.4154, 0.4512, 0.7783], ["O", 0.7346, 0.602, 0.5348], ["B", 0.1394, 0.6875, 0.4193], ["Al", 0.1353, 0.8355, 0.592], ["O", 0.0764, 0.5251, 0.8912], ["O", 0.0942, 0.8223, 0.1049], ["O", 0.6319, 0.93, 0.8504], ["B", 0.9886, 0.771, 0.1158], ["Al", 0.8727, 0.9039, 0.6313], ["O", 0.6508, 0.1904, 0.5468], ["B", 0.3822, 0.0159, 0.0342], ["O", 0.4367, 0.6765, 0.2627], ["B", 0.9185, 0.8294, 0.9348], ["O", 0.6613, 0.0449, 0.3088], ["Al", 0.8068, 0.4806, 0.5874], ["O", 0.745, 0.7385, 0.3882], ["O", 0.0399, 0.0455, 0.0102], ["O", 0.5323, 0.257, 0.9449], ["B", 0.0033, 0.6097, 0.2631], ["O", 0.2999, 0.0502, 0.7986], ["O", 0.6966, 0.5064, 0.1466], ["Al", 0.0697, 0.1155, 0.5962], ["O", 0.9397, 0.019, 0.5488], ["O", 0.4748, 0.9032, 0.398], ["O", 0.4297, 0.4819, 0.3995], ["O", 0.6259, 0.0154, 0.0219], ["B", 0.5152, 0.4501, 0.7192], ["B", 0.3694, 0.9657, 0.8297], ["O", 0.2641, 0.8019, 0.6525], ["O", 0.0153, 0.2025, 0.2297], ["O", 0.9121, 0.1444, 0.8882], ["Al", 0.1348, 0.9684, 0.0942], ["B", 0.9049, 0.2398, 0.212], ["O", 0.6728, 0.7236, 0.2101], ["O", 0.8396, 0.4778, 0.7237], ["B", 0.7689, 0.7114, 0.4979], ["O", 0.5267, 0.5263, 0.6256], ["B", 0.5684, 0.0842, 0.0958], ["B", 0.9312, 0.0198, 0.4345], ["O", 0.2744, 0.9819, 0.035], ["O", 0.3971, 0.8624, 0.7898], ["B", 0.3656, 0.7939, 0.7018], ["O", 0.7704, 0.9711, 0.7088], ["B", 0.2958, 0.427, 0.7798], ["O", 0.8209, 0.7871, 0.5626], ["B", 0.6284, 0.2984, 0.5137], ["O", 0.8134, 0.1751, 0.2561], ["B", 0.0089, 0.7477, 0.7653], ["B", 0.2339, 0.0144, 0.4671], ["O", 0.5069, 0.802, 0.1233], ["O", 0.2204, 0.1942, 0.6102], ["O", 0.4499, 0.0734, 0.1073], ["O", 0.6365, 0.1587, 0.1531], ["O", 0.0089, 0.8416, 0.689], ["O", 0.9102, 0.2878, 0.7444], ["O", 0.5013, 0.6574, 0.49], ["B", 0.8823, 0.3933, 0.7889], ["B", 0.4939, 0.3327, 0.2283], ["O", 0.2717, 0.1241, 0.4382], ["O", 0.8365, 0.9749, 0.3846], ["O", 0.9006, 0.7933, 0.04], ["B", 0.9565, 0.0429, 0.9358], ["B", 0.7185, 0.9874, 0.3914], ["O", 0.2678, 0.9238, 0.4087], ["O", 0.9574, 0.696, 0.2], ["O", 0.2261, 0.5212, 0.7584], ["B", 0.1247, 0.5654, 0.7971], ["B", 0.6942, 0.6762, 0.3093], ["O", 0.9829, 0.4964, 0.0577], ["B", 0.9839, 0.477, 0.948], ["B", 0.9526, 0.1846, 0.7897], ["B", 0.4851, 0.6397, 0.6003], ["O", 0.4502, 0.2027, 0.7071], ["O", 0.7042, 0.3941, 0.5152], ["O", 0.4761, 0.3306, 0.118], ["O", 0.9009, 0.4116, 0.8988], ["B", 0.5708, 0.9732, 0.9342], ["O", 0.083, 0.6219, 0.3424], ["O", 0.3581, 0.8657, 0.2461], ["Al", 0.3859, 0.6253, 0.3884], ["B", 0.6882, 0.0035, 0.7762], ["O", 0.0794, 0.7602, 0.4842], ["B", 0.7072, 0.1277, 0.2383], ["B", 0.3663, 0.9019, 0.3508], ["O", 0.0807, 0.6592, 0.7377], ["O", 0.6346, 0.1145, 0.7627], ["O", 0.5227, 0.3382, 0.4798], ["B", 0.5333, 0.9509, 0.4838], ["O", 0.9466, 0.7451, 0.8593], ["O", 0.6544, 0.948, 0.4789], ["O", 0.1291, 0.0319, 0.2209], ["O", 0.0235, 0.0668, 0.3806], ["O", 0.4832, 0.0002, 0.5722], ["O", 0.0316, 0.1234, 0.732], ["O", 0.2559, 0.6707, 0.4336], ["O", 0.6008, 0.3741, 0.2712], ["B", 0.2715, 0.2171, 0.5069], ["Al", 0.5597, 0.2477, 0.8068], ["Al", 0.2972, 0.1899, 0.7372], ["O", 0.4465, 0.9877, 0.9297], ["B", 0.5341, 0.3439, 0.0191], ["O", 0.6593, 0.556, 0.3326], ["O", 0.9405, 0.443, 0.5217], ["O", 0.6032, 0.377, 0.7395], ["O", 0.1589, 0.9903, 0.5551], ["O", 0.3154, 0.3216, 0.4795], ["O", 0.9607, 0.4971, 0.2489], ["O", 0.9067, 0.9405, 0.8982], ["B", 0.0554, 0.0982, 0.2727], ["Al", 0.5518, 0.1177, 0.6318], ["O", 0.885, 0.3386, 0.1536], ["O", 0.4122, 0.3018, 0.3036], ["Al", 0.5799, 0.4995, 0.4726], ["B", 0.983, 0.3428, 0.5216], ["B", 0.4107, 0.3562, 0.4082], ["B", 0.5967, 0.7227, 0.1237], ["B", 0.4324, 0.781, 0.2112], ["B", 0.6299, 0.5335, 0.0558], ["O", 0.2567, 0.3177, 0.7985], ["O", 0.0227, 0.2428, 0.5187]]}, "run_times": ["r²SCAN and HSE06 on the channel's crystal in our DFT code (8 atoms): 26 s on 16 vCPUs (Intel Xeon).", "melt, quench and vibrations of the glass with PET-MAD, 6 runs (125 atoms): 2,141 to 2,921 s each on 4 vCPUs (AMD EPYC).", "r²SCAN relaxation of the glass in our DFT code, 6 runs (125 atoms): 354 to 1,582 s each on 16 vCPUs (AMD EPYC, Intel Xeon).", "levels of the glass in our DFT code, once with HSE06 and twice with dielectric-dependent PBE0, 6 runs (125 atoms): 179 to 398 s each on 16 vCPUs (AMD EPYC, Intel Xeon).", "melt and quench of the insulator on the channel with PET-MAD, 10 runs (254 atoms): 858 to 1,445 s each on 16 vCPUs (AMD EPYC, Intel Xeon).", "r²SCAN relaxation of the stack in our DFT code, 10 runs (254 atoms): 155 to 271 s each on 16 vCPUs (AMD EPYC, Intel Xeon)."]}